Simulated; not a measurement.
{"formula": "CaV2(PO4)2", "space_group": "C2/c", "property": "Bader charges", "method": {"name": "r²SCAN+U (U = 1 eV on V), with Bader's analysis of the density", "program": "our DFT code", "known_error": "In our tests on over 100 crystals, our DFT code's and VASP's mean charges of an element differed by 0.01 e in the median, and by about 0.3 e at most, in perchlorates, where our DFT code's match a calculation with all the electrons."}, "notes": ["A Bader charge is not an oxidation state: in a salt it's usually smaller, and in an alloy it also counts how the atoms share the space.", "Our own script averages the atoms' charges, and gives any maximum of the density on a bond between two like atoms of a non-metal or metalloid to those atoms.", "The remaining notes are on the crystal's structure and ground state.", "In our tests on oxides, the gap in r²SCAN with a U missed measured ones by 0.5 eV on average, and was about as often too wide as too narrow.", "r²SCAN+U can choose the wrong magnetic order, or give one to a crystal that really has none."], "values": {"mean_charges_e": {"Ca": 1.67, "V": 1.58, "P": 3.88, "O": -1.57}, "mean_basin_volumes_Å3": {"Ca": 12.2, "V": 11.1, "P": 2.8, "O": 14.9}}, "structure": {"cell": {"a": 16.74, "b": 4.966, "c": 17.178, "beta": 116.58}, "sites": [["Ca", "8f", 0.1544, 0.1565, 0.1497], ["V", "4c", 0.25, 0.25, 0], ["V", "4e", 0, 0.1909, 0.25], ["V", "8f", 0.0959, 0.2241, 0.4592], ["P", "8f", 0.0109, 0.2836, 0.6139], ["P", "8f", 0.2234, 0.2208, 0.3678], ["O", "8f", 0.0234, 0.4134, 0.1401], ["O", "8f", 0.0485, 0.1004, 0.6934], ["O", "8f", 0.0646, 0.2199, 0.5633], ["O", "8f", 0.0903, 0.2341, 0.946], ["O", "8f", 0.1269, 0.2364, 0.355], ["O", "8f", 0.2198, 0.0893, 0.5547], ["O", "8f", 0.2321, 0.3189, 0.2883], ["O", "8f", 0.2393, 0.4356, 0.1053]], "relaxed_in": "r²SCAN+U (U = 1 eV on V)", "starting_structure": "a calculated one from the Materials Project"}, "ground_state": {"method": "r²SCAN+U", "program": "our DFT code", "energy_above_hull_meV_per_atom": 36, "magnetic_order": "ferrimagnetic"}, "notes_on_the_results": {"notes": ["The remaining notes are on the crystal's structure and ground state.", "Its opposed V moments are equal, as in an antiferromagnet, and it counts as ferrimagnetic only because no symmetry relates their sites."]}, "run_times": {"this_property": ["Our DFT code, r²SCAN+U single point with Bader charges (52 atoms, 100 k-points, spin-polarised): 2.5 min on 16 vCPUs (AMD EPYC)."]}}